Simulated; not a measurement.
{"formula": "Na2Ca2ReO6", "space_group": "C2/m", "property": "magnetic ground state among collinear orders", "method": {"name": "r²SCAN", "program": "dft", "known_error": "On insulators without a U in our tests, it told rightly whether a magnet has a net moment or is an antiferromagnet in 124 of 135, missed measured ordered moments by 0.4 μB on average, and gave an order to 9 of 22 that really have none. Its competing phases and elements may have used any of our builds. Put on one zero, their energies agreed within 0.13 meV per atom in nine of ten, but about one magnetic run in fifty ended in another state."}, "notes": ["The moments are spins alone, and a site's is that within a sphere whose radius is about 0.4 of its atom's shortest bond. That holds only a third to three quarters of a 4d or 5d ion's spin.", "A label such as O1 counts that element's sites, in the structure's order.", "The values with spin–orbit coupling rest on a further run, with no atom moved and the spins started along c. All the others leave it out.", "The magnetic orders were compared without spin–orbit coupling, which is strong on Re, and can change which is lowest."], "caution": "Some of these results are doubtful; see the notes after them.", "structure": {"cell": {"a": 5.786, "b": 9.678, "c": 5.787, "beta": 107.55}, "sites": [["Na", "4g", 0, 0.1552, 0], ["Ca", "4h", 0, 0.3387, 0.5], ["Re", "2c", 0, 0, 0.5], ["O", "4i", 0.2174, 0, 0.2988], ["O", "8j", 0.1938, 0.1452, 0.6934]], "relaxed_in": "r²SCAN", "starting_structure": "a calculated one from the Alexandria database"}, "values": {"magnetic_order": "antiferromagnetic", "kind_of_order_is_decided_in_this_method": true, "net_moment_μB_per_formula_unit": 0.0, "site_moments_μB": {"Re": [0.45, -0.45], "O1": [0.06, -0.06]}, "with_spin_orbit": {"sizes_of_spin_moments_μB": {"Re": 0.42}}, "without_it_on_the_same_k_points": {"sizes_of_spin_moments_μB": {"Re": 0.45}}, "list_of_orders": [{"order": "the ground state's order (spins opposed in none of the Re–Re pairs at 5.64 Å and half at 5.79 Å)", "energy_meV_per_magnetic_atom": -1.7}, {"order": "spins opposed in half of the Re–Re pairs at 5.64 Å and all at 5.79 Å", "energy_meV_per_magnetic_atom": -1.1}, {"order": "parallel spins", "energy_meV_per_magnetic_atom": 0}, {"order": "spins opposed in half of the Re–Re pairs at 5.64 Å and half at 5.79 Å", "energy_meV_per_magnetic_atom": 0.6}, {"order": "spins opposed in all of the Re–Re pairs at 5.64 Å and half at 5.79 Å", "energy_meV_per_magnetic_atom": 1.3}]}, "ground_state": {"method": "r²SCAN", "program": "dft", "energy_above_hull_meV_per_atom": 82}, "notes_on_the_results": {"notes": ["By their coarse meshes of k-points, the list's energies can be several meV off.", "Spins are parallel out to 5.64 Å, and opposed in half of the Re–Re pairs at 5.79 Å and in all at 6.84 Å. The spins form alternating (001) layers, 5.5 Å apart.", "This is the lowest state found from seven collinear starts. The list's distances and energies, per Re, are from rougher runs with fewer k-points, on the structure relaxed from parallel spins. With the full k-points, and relaxed only where that promised a gain, this state lies 1.7 meV per Re below parallel spins. Relaxing this order promised next to no gain, so its structure is the one to which the parallel start relaxed. The list leaves out further states, from +3.0 up.", "Without a U, the gap in r²SCAN of a compound with moments on an open d shell can be several times too narrow."]}}